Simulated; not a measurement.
{"formula": "EuSc2O4", "space_group": "Fd-3m", "property": "orbital make-up of the electronic states", "method": {"name": "r²SCAN, with Löwdin's projections of the states", "program": "our DFT code", "known_error": "In our tests on 61 crystals, our DFT code and VASP agreed within 0.05 eV on a centre and 1 point on a share nine times in ten, but another choice of orbitals often changes a share by 10 to 60% of itself, and typically moves a centre by 0.1 eV, or by 0.3 for an early metal's d and 0.7 for a metal's p."}, "notes": ["Our DFT code projects the states on free atoms' orbitals, made orthogonal by Löwdin's method, and our own script averages over energy, so counts and shares are approximate.", "A shell's centre is the mean energy of the middle 80% of its filled states, over all its element's atoms, and its marks are the means around their 10% and 90% points. Its count includes its share of the bonds, so a formally empty shell has one too.", "What a shell has below the lowest energy that is counted, as in the 2s bands of N, O and F, is left out, so its count can be short.", "Energies are from the valence-band top, and states are counted down to −12 eV. A shell may have gaps between its marks, so its centre is a mean and needn't be a level. Weight in a distant band can pull a mark far out, and the centre too.", "The shares of the highest filled and the lowest empty state are means over any states that are degenerate with them. Those within 0.3 eV can differ, since a flatter band nearby can outweigh that state.", "The rest of the states lies in shells that aren't named, such as most elements' outer s, or in no orbital, as between the atoms. Most metals' empty p shells aren't projected on, so their neighbours' counts and shares take in part of that weight.", "The d shells of Eu and Sc are wide enough to take in part of the neighbours' states, so their weight in the filled states can be too high.", "These states are calculated without spin–orbit coupling, which would split Eu 4f.", "The remaining notes are on the crystal's structure and ground state.", "r²SCAN can make the volume of a compound of divalent Eu 5% too small.", "r²SCAN puts europium's filled 4f states too high, so the real gap may be much wider than r²SCAN's.", "r²SCAN can choose the wrong magnetic order, or give one to a crystal that really has none."], "caution": "The crystal's structure or ground state is in some doubt; see the notes after the results.", "values": {"filled_shells": {"Eu 5d": {"electrons_per_atom": 1.0, "centre_eV": -5.72, "lower_mark_eV": -6.7, "upper_mark_eV": -3.7}, "Eu 4f": {"electrons_per_atom": 6.8, "centre_eV": -0.12, "lower_mark_eV": -0.2, "upper_mark_eV": 0.0}, "Sc 3d": {"electrons_per_atom": 1.2, "centre_eV": -5.93, "lower_mark_eV": -6.8, "upper_mark_eV": -4.4}, "O 2p": {"electrons_per_atom": 4.9, "centre_eV": -5.49, "lower_mark_eV": -6.6, "upper_mark_eV": -4.3}}, "shares_within_0.3_eV_of_the_valence_band_top_percent": {"Eu 4f": 96, "Sc 3d": 1, "O 2p": 1, "Eu 5d": 1, "the rest": 1}, "shares_within_0.3_eV_of_the_conduction_band_bottom_percent": {"Sc 3d": 85, "Eu 5d": 9, "O 2p": 3, "Eu 4f": 2, "the rest": 1}, "shares_of_the_highest_filled_state_percent": {"Eu 4f": 88, "Sc 3d": 3, "Eu 5d": 2, "O 2p": 1, "the rest": 5}, "shares_of_the_lowest_empty_state_percent": {"Sc 3d": 88, "Eu 5d": 10, "O 2p": 1}}, "structure": {"origin_choice": 2, "cell": {"a": 9.21}, "sites": [["Eu", "8a", 0.125, 0.125, 0.125], ["Sc", "16d", 0.5, 0.5, 0.5], ["O", "32e", 0.2689, 0.2689, 0.2689]], "relaxed_in": "r²SCAN", "starting_structure": "a calculated one from the Open Quantum Materials Database"}, "ground_state": {"method": "r²SCAN", "program": "our DFT code", "energy_above_hull_meV_per_atom": 45, "magnetic_order": "antiferromagnetic"}, "notes_on_the_results": {"notes": ["The remaining notes are on the crystal's structure and ground state.", "The crystal lies 45 meV per atom above another structure of this formula, one built by analogy with a form of EuY₂O₄, in space group Pnma."]}, "run_times": {"this_property": ["Our DFT code, r²SCAN single point with density of states (14 atoms, 6×6×6 k-mesh, 11×11×11 k-mesh for the density of states, spin-polarised): 70 s on 16 vCPUs (Intel Xeon)."]}}